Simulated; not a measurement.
{"material": "amorphous La₀.₅Ti₀.₅O₁.₀₇N₀.₄₆ on GaN", "family": "amorphous insulators on GaN and silicon carbide", "design": {"channel": "GaN", "host": "La", "guest": "Ti", "share": 0.5, "nitrogen": 0.3}, "what": "band alignment of amorphous La₀.₅Ti₀.₅O₁.₀₇N₀.₄₆ on GaN(0001)", "method": "The line-up is the mean of 10 stacks in r²SCAN, and the insulator's edges are the median of 6 vibrating cells in dielectric-dependent PBE0. All were quenched with the learned potential PET-MAD. The channel's edges are HSE06's, with spin–orbit coupling. The code is our DFT code, but for the channel's lattice and spin–orbit shift and the permittivity, which are VASP's. The interfaces are abrupt, with no interlayer. A stack has a gap if r²SCAN gives it over 0.3 eV at its one k-point. The others are averaged in, and the barriers are unsound if they are the majority. The optical permittivity is from r²SCAN in VASP.", "check_against_measurements": {"summary": "Barriers for holes were compared with 18 photoemission values from three groups, mostly of simple oxides on GaN. A change of insulator within one group's values was 0.63 eV off, against 1.03 eV for predicting no change, but among the metal oxides alone it was hardly better than predicting no change. Barriers for electrons failed the same check (1.6 eV off, no better than no change), and oxynitrides, the interface's own dipole and the other properties are unchecked.", "properties": {"barrier for holes": {"bar": "missed, with an error in a change of 0.63 eV, where 0.5 was allowed and predicting no change gives 1.03", "least_change_taken_as_resolved": "0.65 eV"}}, "failed": {"barrier for electrons": "an error in a change of 1.63 eV, against a bar of 0.50 and 1.60 for predicting no change"}}, "known_limit": "Against 12 measured cases on GaN and SiC, ten of this method's conduction edges were within about 0.8 eV, as often high as low. MgO's was about 3 eV too low, and that of an oxide of Al and Ti 1.5 eV too high. So a change in the barrier for electrons between insulators was no better than predicting none.", "caveats": ["By our own rule, a cell is partly crystallised if its cations' strongest Bragg peak is over half a perfect crystal's. Glassy ones have 0.15 to 0.4 of it, and some lie between.", "The hybrid's gaps of these glasses can miss those of real films by about 2 eV either way. Silica's is 9.9 eV against a measured 8.9 (Afanas'ev and Stesmans, 2000), and MgO's barriers on GaN are 2.3 eV for holes and 0.1 for electrons, against a measured 1.2 and 2.8 (Supardan and colleagues, 2019)."], "against_photoemission": "This very pair wasn't compared. In the check's La₂O₃ on GaN, the barrier for holes is 0.97 eV below one group's measured value. In the check's TiO₂ on GaN, the insulator's conduction edge over the channel's valence edge is 0.53 eV above one group's measured value, and the barrier for holes is 0.34 eV above one group's measured value. Nitrogen moves the valence edge, and this design may miss by another amount.", "percent_of_stacks_with_a_gap": 100.0, "channel_gap_ev": 3.154, "values": {"electron_barrier_ev": 0.811, "hole_barrier_ev": -0.15, "insulator_gap_ev": 3.815, "density_g_cm3": 5.058, "optical_permittivity": 5.132}, "standard_errors_of_sampling": {"electron_barrier_ev": 0.148, "hole_barrier_ev": 0.116, "insulator_gap_ev": 0.091, "density_g_cm3": 0.024, "optical_permittivity": 0.019}, "partly_crystallised_but_counted_with_the_rest": {"stacks": "0 of 10", "cells_of_the_glass": "0 of 6"}, "definitions": "The barrier for holes is the channel's valence edge less the insulator's, and that for electrons is the insulator's conduction edge less the channel's. By our own rule, the glass's valence edge passes over one filled level for every 20 anions, which in oxides usually puts it 0.2 to 0.7 eV under the highest, and with nitrogen can put it further. Its conduction edge passes over up to as many empty levels that are spread over fewer than ten atoms.", "run_times": ["r²SCAN and HSE06 on the channel's crystal in our DFT code (4 atoms): 11 s on 16 vCPUs (Intel Xeon).", "melt, quench and vibrations of the glass with PET-MAD, 6 runs (101 atoms): 1,423 to 3,233 s each on 4 vCPUs (AMD EPYC).", "r²SCAN relaxation of the glass in our DFT code, 6 runs (101 atoms): 284 to 689 s each on 16 vCPUs (AMD EPYC, Intel Xeon).", "levels of the glass in our DFT code, once with HSE06 and twice with dielectric-dependent PBE0, 6 runs (101 atoms): 313 to 1,144 s each on 16 vCPUs (AMD EPYC, Intel Xeon).", "melt and quench of the insulator on the channel with PET-MAD, 10 runs (282 atoms): 1,027 to 2,028 s each on 16 vCPUs (AMD EPYC).", "r²SCAN relaxation of the stack in our DFT code, 10 runs (372 atoms): 540 to 810 s each on 16 vCPUs (AMD EPYC, Intel Xeon)."]}